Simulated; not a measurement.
{"formula": "Ag3ScCl6", "space_group": "R-3", "property": "band gap", "method": {"name": "HSE06, without phonons or spin–orbit coupling, but for the values that name the coupling", "program": "dft"}, "notes": ["Coordinates of k are in the reciprocal axes of the conventional cell."], "values": {"band_gap_eV": 4.3, "gap_type": "indirect", "valence_top_at": "zone-boundary point k = (0, 0, 1.5)", "conduction_bottom_at": "zone-boundary point k = (0, 0.5, 1)", "least_direct_gap_eV": 4.34, "least_direct_gap_at": "zone-boundary point k = (0, 0.5, 1)", "band_gap_with_spin_orbit_eV": 4.24}, "structure": {"cell": {"a": 6.806, "c": 17.672}, "sites": [["Ag", "3a", 0, 0, 0], ["Ag", "6c", 0, 0, 0.2929], ["Sc", "3b", 0, 0, 0.5], ["Cl", "18f", 0.0212, 0.3091, 0.5821]], "relaxed_in": "r²SCAN", "starting_structure": "a calculated one, made by putting other elements into a structure from the Materials Project or the Crystallography Open Database and relaxing it with the learned potential PET-OMat"}, "ground_state": {"method": "r²SCAN", "program": "dft", "energy_above_hull_meV_per_atom": 14, "band_gap_eV": 3.09, "magnetic_order": "none"}, "notes_on_the_results": {"notes": ["The gap with spin–orbit coupling is HSE06's, less the 0.06 eV that the coupling takes from the gap in r²SCAN on this structure."], "on_the_method": {"known_error": "In our tests on ten ionic halides to which it gave 4 to 6 eV, HSE06 was 1.1 to 2.6 eV narrower than the measured band gap."}}, "run_times": {"this_property": ["HSE06 single point with band energies (10 atoms, 3×3×3 k-mesh, bands at 4 k-points): 18 s on 16 vCPUs (AMD EPYC).", "r²SCAN+SOC single point with band energies (10 atoms, 50 k-points, with a search for the band edges over many further k-points): 6 s on 16 vCPUs (AMD EPYC).", "Together these used 6.4 vCPU-minutes.", "Of these, the runs added for a study of the band edges with spin–orbit coupling (methods run: r²SCAN+SOC) used 96 vCPU-seconds.", "A calculation may also rest on runs that weren't added for it."]}}